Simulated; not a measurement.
{"formula": "Li3Ni2OsO6", "space_group": "C2/m", "property": "orbital make-up of the electronic states", "method": {"name": "r²SCAN+U (U = 2.4 eV on Ni), with Löwdin's projections of the states", "program": "our DFT code", "known_error": "In our tests on eleven compounds of Cr to Ni, VASP's U, which acts on other orbitals than our DFT code's, gave the d states 1 to 9 points more of the valence edge, in one made the lowest empty state another band's, and moved the d states' centre up by up to 0.4 eV and the anion's p down by up to 0.6 in the five where those were compared, while another choice of orbitals often changes a share by 10 to 60% of itself."}, "notes": ["Our DFT code projects the states on free atoms' orbitals, made orthogonal by Löwdin's method, and our own script averages over energy, so counts and shares are approximate.", "A shell's centre is the mean energy of the middle 80% of its filled states, over all its element's atoms, and its marks are the means around their 10% and 90% points. Its count includes its share of the bonds, so a formally empty shell has one too.", "What a shell has below the lowest energy that is counted, as in the 2s bands of N, O and F, is left out, so its count can be short.", "Energies are from the valence-band top, and states are counted down to −12 eV. A shell may have gaps between its marks, so its centre is a mean and needn't be a level. Weight in a distant band can pull a mark far out, and the centre too.", "The U lowers the filled states of the shell that it acts on and raises the empty ones, so these figures depend on its size.", "The shares of the highest filled and the lowest empty state are means over any states that are degenerate with them. Those within 0.3 eV can differ, since a flatter band nearby can outweigh that state.", "The rest of the states lies in shells that aren't named, such as most elements' outer s, or in no orbital, as between the atoms. Most metals' empty p shells aren't projected on, so their neighbours' counts and shares take in part of that weight.", "These states are calculated without spin–orbit coupling, which would split Os 5d.", "The remaining notes are on the crystal's structure and ground state.", "With spin–orbit coupling a gap in r²SCAN+U is usually too narrow, so it needn't be nearer the real one than the gap without.", "The magnetic orders were compared without spin–orbit coupling, which is strong on Os, and can change which is lowest.", "r²SCAN+U can choose the wrong magnetic order, or give one to a crystal that really has none."], "caution": "The crystal's structure or ground state is in some doubt; see the notes after the results.", "values": {"filled_shells": {"Ni 3d": {"electrons_per_atom": 8.2, "centre_eV": -3.12, "lower_mark_eV": -5.8, "upper_mark_eV": -1.3}, "Os 5d": {"electrons_per_atom": 5.3, "centre_eV": -4.29, "lower_mark_eV": -6.8, "upper_mark_eV": -0.2}, "O 2p": {"electrons_per_atom": 5.1, "centre_eV": -3.67, "lower_mark_eV": -6.3, "upper_mark_eV": -1.1}}, "shares_within_0.3_eV_of_the_valence_band_top_percent": {"O 2p": 46, "Os 5d": 46, "Ni 3d": 5, "the rest": 3}, "shares_within_0.3_eV_of_the_conduction_band_bottom_percent": {"Os 5d": 70, "O 2p": 22, "Ni 3d": 1, "the rest": 7}, "shares_of_the_highest_filled_state_percent": {"O 2p": 49, "Os 5d": 43, "Ni 3d": 5, "the rest": 2}, "shares_of_the_lowest_empty_state_percent": {"Os 5d": 75, "O 2p": 16, "Ni 3d": 1, "the rest": 8}}, "structure": {"cell": {"a": 5.156, "b": 8.912, "c": 5.083, "beta": 109.95}, "sites": [["Li", "2a", 0, 0, 0], ["Li", "4g", 0, 0.3294, 0], ["Ni", "4h", 0, 0.1666, 0.5], ["Os", "2d", 0, 0.5, 0.5], ["O", "4i", 0.2587, 0, 0.7288], ["O", "8j", 0.2369, 0.3409, 0.733]], "relaxed_in": "r²SCAN+U (U = 2.4 eV on Ni)", "starting_structure": "a calculated one from the Alexandria database"}, "ground_state": {"method": "r²SCAN+U", "program": "our DFT code", "energy_above_hull_meV_per_atom": 1, "magnetic_order": "antiferromagnetic"}, "notes_on_the_results": {"notes": ["The remaining notes are on the crystal's structure and ground state.", "The crystal has moments on Os, which has no U, and in our tests on such compounds the gap in r²SCAN+U was typically a third of HSE06's."]}, "run_times": {"this_property": ["Our DFT code, r²SCAN+U single point with density of states (24 atoms, 108 k-points, 1,014-point k-mesh for the density of states, spin-polarised): 63 s on 16 vCPUs (Intel Xeon)."]}}